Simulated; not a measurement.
{"formula": "Sc3Mn2RuGe3", "space_group": "Amm2", "property": "relaxed structure and formation energy", "method": {"name": "r²SCAN", "program": "dft", "known_error": "On magnetic metals in our tests, it missed measured formation enthalpies by 0.08 eV per atom and volumes by 2% on average."}, "notes": ["A learned potential took the relaxation's first steps, and DFT finished it. No distortion of lower symmetry was looked for, except any that an order of spins or orbitals brings, so the crystal may be unstable against one.", "The hull is built from a list of measured and predicted phases of these elements, in the same method. Most of those were relaxed by a learned potential and then loosely by DFT, which in a few left the potential's cell as it was.", "In our tests the cohesive energies of 22 transition metals missed by 0.4 eV per atom on average, and a compound carries its elements' errors in proportion.", "The states at the Fermi level are averaged over about 0.1 eV.", "A label such as Sc1 counts that element's sites, in the structure's order.", "Our list of phases has no other structure of this formula, so none was compared.", "r²SCAN can give a metal moments that are too large, or that the real one lacks, and can choose the wrong order."], "values": {"formation_energy_eV_per_atom": -0.745, "energy_above_hull_meV_per_atom": 0, "cohesive_energy_eV_per_atom": 4.8, "band_gap_eV": 0.0, "states_at_fermi_level_per_eV_per_atom": 0.54, "unenhanced_sommerfeld_coefficient_mJ_per_K2_per_mol_of_atoms": 1.28, "density_g_per_cm3": 6.11, "volume_Å3_per_atom": 17.01, "magnetic_order": "antiferromagnetic", "kind_of_order_is_decided_in_this_method": true, "net_moment_μB_per_formula_unit": 0.0, "dimensions_of_bonding": 3, "is_polar": true, "nearest_neighbours_Å": {"Ru–Ge": 2.53, "Mn–Ge": 2.55, "Sc–Ge": 2.75}, "neighbours": {"Sc1": "5 Ge (4 at 2.80 and 1 at 2.88 Å), 2 Ru at 2.95 Å, 4 Mn at 3.21 Å and 4 Sc (2 at 3.34 and 2 at 3.58 Å)", "Sc2": "5 Ge (1 at 2.75, 2 at 2.80 and 2 at 2.86 Å), 4 Mn (2 at 3.07 and 2 at 3.10 Å), 2 Ru at 3.10 Å and 4 Sc (1 at 3.34, 2 at 3.49 and 1 at 3.58 Å)", "Mn": "4 Ge (2 at 2.55, 1 at 2.59 and 1 at 2.61 Å), 1 Ru at 2.73 Å, 1 Mn at 2.79 Å and 6 Sc (2 at 3.07, 2 at 3.10 and 2 at 3.21 Å)", "Ru": "4 Ge (2 at 2.53 and 2 at 2.61 Å), 2 Mn at 2.73 Å and 6 Sc (2 at 2.95 and 4 at 3.10 Å)", "Ge1": "2 Ru at 2.53 Å, 4 Mn at 2.55 Å and 3 Sc (2 at 2.75 and 1 at 2.88 Å)", "Ge2": "2 Mn at 2.59 and 2.61 Å, 1 Ru at 2.61 Å and 6 Sc (4 at 2.80 and 2 at 2.86 Å)"}, "shortest_distances_of_other_pairs_Å": {"Ge–Ge": 3.85, "Ru–Ru": 3.97}, "lowest_mixture_of_other_formulas": [{"formula": "ScMnGe", "space_group": "Pnma", "share_of_atoms": 0.667, "formation_energy_eV_per_atom": -0.687, "structure_is_by_analogy": true}, {"formula": "ScRuGe", "space_group": "P-62m", "share_of_atoms": 0.333, "formation_energy_eV_per_atom": -0.849, "structure_is_from": "the Materials Project"}], "energy_above_that_mixture_meV_per_atom": -5}, "structure": {"cell": {"a": 3.966, "b": 11.637, "c": 6.634}, "sites": [["Sc", "2a", 0, 0, 0], ["Sc", "4d", 0, 0.2038, 0.3553], ["Mn", "4e", 0.5, 0.1199, 0.6826], ["Ru", "2b", 0.5, 0, 0.3289], ["Ge", "2a", 0, 0, 0.5656], ["Ge", "4e", 0.5, 0.1659, 0.0652]], "relaxed_in": "r²SCAN", "before_relaxation": {"source": "a calculated one from the Open Quantum Materials Database", "space_group": "Amm2", "cell": {"a": 3.901, "b": 11.513, "c": 6.679}, "sites": [["Sc", "2a", 0, 0, 0], ["Sc", "4d", 0, 0.2046, 0.3651], ["Mn", "4e", 0.5, 0.1185, 0.6949], ["Ru", "2b", 0.5, 0, 0.3423], ["Ge", "2a", 0, 0, 0.5848], ["Ge", "4e", 0.5, 0.1677, 0.0721]]}}, "notes_on_the_results": {"notes": ["The formation energy is relative to hcp Sc (ferromagnetic in r²SCAN, unlike the real metal; the moments lower it by about 40 meV per atom), antiferromagnetic δ-Mn (lower in r²SCAN than its usual form), hcp Ru and diamond Ge."]}, "run_times": {"relaxation_and_ground_state": ["The learned potential PET-OMat, first guess at the structure, which DFT may not use (9 atoms): 7 s on 4 vCPUs (Intel Xeon).", "r²SCAN single point, 4 runs (9 atoms, spin-polarised): from 20 s (60 k-points) to 59 s (360 k-points, light settings) on 4 vCPUs (AMD EPYC), summing to 3.1 min.", "r²SCAN single point, 10 runs (spin-polarised): from 14 s (18 atoms, 144 k-points, light settings) to 72 s (18 atoms, 180 k-points, light settings) on 16 vCPUs (AMD EPYC), summing to 4.8 min.", "r²SCAN relaxation, 3 runs (spin-polarised): from 71 s (9 atoms, 240 k-points, 8 steps) to 93 s (18 atoms, 144 k-points, 7 steps) on 16 vCPUs (AMD EPYC), summing to 4.0 min.", "r²SCAN single point with band energies (18 atoms, 270 k-points, bands at 150 k-points, spin-polarised): 2.9 min on 16 vCPUs (Intel Xeon).", "Together these used 3.4 vCPU-hours."]}}